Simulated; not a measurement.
{"formula": "BaLa4Si3O13", "space_group": "P6_3", "property": "second-order optical susceptibility", "method": {"name": "r²SCAN perturbation theory to third order, for the electrons at low frequency with the ions held", "program": "The DFT code, with our own scripts for the figures over directions", "known_error": "In our tests on 17 crystals with gaps over 1.5 eV in r²SCAN, a main entry was typically 15% from the one measured with infrared light and at worst 3 times it, in NaNO₂, and small entries were far rougher."}, "notes": ["The response has local fields but no excitons, and keeps r²SCAN's own gap, which is about 5.2 eV on its k-mesh, though a mesh can miss the band edges.", "d is half of χ⁽²⁾, in Voigt's notation with x along a and z along c. Symmetry, and Kleinman's at low frequency, gives the entries that aren't listed, and all change sign in the inverted crystal.", "A powder's d is Kurtz and Perry's root mean square over orientations, which ignores phase matching. The largest d is a size, without its sign.", "Miller's ratio is the powder's d over the cube of the mean linear susceptibility.", "The remaining notes are on the crystal's structure and ground state.", "The gap in r²SCAN is typically 20 to 30% too narrow, by our tests."], "structure": {"cell": {"a": 9.77, "c": 7.351}, "sites": [["Ba", "2b", "1/3", "2/3", 0.0004], ["La", "2b", "1/3", "2/3", 0.4985], ["La", "6c", 0.0113, 0.2422, 0.753], ["Si", "6c", 0.0267, 0.3941, 0.2489], ["O", "2a", 0, 0, 0.2411], ["O", "6c", 0.0771, 0.3275, 0.4265], ["O", "6c", 0.0962, 0.3453, 0.0733], ["O", "6c", 0.1129, 0.5858, 0.2716], ["O", "6c", 0.1639, 0.6884, 0.7281]], "relaxed_in": "r²SCAN", "starting_structure": "a guess, made by putting other elements into another crystal's structure, and relaxing or resizing it with learned potentials"}, "values": {"powder_d_pm_per_V": 0.09, "largest_d_with_pump_and_harmonic_polarised_alike_pm_per_V": 0.21, "light_polarised_for_that_d": "along c", "d_pm_per_V": {"d33": -0.21, "d31": 0.06}, "refractive_indices_for_light_polarised": {"across c": 1.888, "along c": 1.861}, "miller_ratio_pm_per_V": 0.006}, "ground_state": {"method": "r²SCAN", "program": "dft", "energy_above_hull_meV_per_atom": 0, "magnetic_order": "none"}, "run_times": {"this_property": ["r²SCAN DFPT Raman tensors and χ⁽²⁾ with their ground state (42 atoms, 12 k-points, further k-points of its own for the field's response): 2.1 min on 16 vCPUs (Intel Xeon)."]}}